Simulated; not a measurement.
{"material": "A free film of hexagonal (P-3m1) La2O3 with (0001) faces, 6 layers of cations thick, in a 2×2 cell, at its crystal's own lattice, bare, doped with 1 × (2 Sr for La and 1 O vacancy) in the cell", "series": ["A free film of hexagonal (P-3m1) La2O3 with (0001) faces, 6 layers of cations thick, in a 2×2 cell, at its crystal's own lattice, bare, doped with 1 × (a dopant's neutral group) in the cell. What changes is the dopant."], "method": "Plane-wave PAW DFT in VASP 6.6.1, with static nuclei and a 600 eV cutoff, on a neutral periodic film of La22Sr2O35 with 14 Å of vacuum and a dipole correction. It was cut from the crystal's r²SCAN+rVV10 structure (indexed on a cell of 3.927, 3.927 and 6.079 Å at 90.0°, 90.0° and 120.0°), with a face of 7.855 × 7.855 Å at 60.0°. Energies are on a 1×2 k-mesh that is shifted off Γ. Levels are on a 2×2 one with Γ, which can miss a band's edge, and so are HSE06's energies, as differences from r²SCAN+rVV10's. One-shot HSE06 is HSE06's energy and levels on r²SCAN+rVV10's orbitals, without self-consistency. There is no vibrational energy, substrate or electrode. The cell has 24 cation sites, 4 in each layer, so the dopants aren't dilute. At each depth the learned potential PET-MAD, with an electrostatic term of ours, searched their sites and surroundings, from the undoped film's r²SCAN+rVV10 structure. The dopants stay in the named layers of cations, or for an anion beside them, and anything that only balances their charge may lie about a layer further. The middle is only 2 layers under a face's, so it isn't the bulk. It is both central layers, which dopants may share, so the sign of the vacuum's step there can depend on which the search took. r²SCAN+rVV10 relaxed the lowest few, with every atom free and steps from PET-MAD, and the other functionals' values are single points on the lowest that keeps the phase, or failing that the lowest. For the solution energy the undoped film takes up 2 cations of rock-salt SrO and gives off 2 cations of hexagonal La2O3. By our own mark, a doped film keeps its phase if the bonds of the half of its cations that lie furthest from the dopants are, as vectors, within 0.16 Å of the undoped film's on average.", "known_errors": ["r²SCAN+rVV10's segregation energies, against 4 estimated from annealed surfaces (Y in ZrO2 and Al2O3, Ca in MgO and Mg in Al2O3): 143% off on average (our mark is 50%), and 3 are too large in size; 4 of 4 have the right sign. This missed our marks. Their trends across dopants, and the solution energies, are unchecked.", "The crystals' ionisation energies in HSE06, one-shot or self-consistent, against 9 from photoemission on oxides and GaN: 7% off on average (our mark is 10%), and 3 are too large in size; the changes between them are 71% off (mark 50%), and 24 of 27 go the right way. This missed our marks.", "A search with twice the effort, from another seed, found a lower form, by over 0.05 eV a cell, in 3 of 35 of the dopants' depths that keep their phase. The largest gain was 1.05 eV a cell, or 70% of their mean solution energy.", "In PBEsol, Quantum ESPRESSO's energies for each area differ from VASP's by 1.1% on average, in 82 of our bare films.", "On average over the 28 of our bare La2O3 films that had both, one-shot HSE06 differs from self-consistent HSE06 by 0.1% in the energy for each area, +0.13 eV (+2.4%) in the ionisation energy and +0.15 eV (+3.5%) in the gap.", "A dopant's own empty level may be further off. One-shot gaps are wider than self-consistent ones by 10% in TiO2, 32% in CeO2, and within 5% of them in our other compounds that had both.", "A doped film often has several nearly tied forms, and which is lowest can change the vacuum's step by 1 eV, or as much as its whole size."], "thickness_at_the_crystal's_density_nm": 1.82, "segregation_energy_eV_per_Sr": {"about": "The film's energy with the dopants there, over that with them in its middle.", "in the top layer": {"r²SCAN+rVV10": -0.21, "r²SCAN": -0.144, "PBEsol": -0.199, "LDA": -0.283, "one-shot HSE06": -0.151, "methods_agree_on_the_sign": "yes"}, "in the second layer": {"r²SCAN+rVV10": -0.008, "r²SCAN": -0.002, "PBEsol": 0.004, "LDA": 0.004, "one-shot HSE06": -0.003, "methods_agree_on_the_sign": "too close to tell"}}, "about_the_edges": "Against the vacuum beside each face. The film's own edges are its last filled and first empty levels, wherever in the film they lie.", "the_undoped_film's_own_edges_eV": {"r²SCAN+rVV10": {"top": {"ionisation_energy": 5.73, "electron_affinity": 1.34}, "bottom": {"ionisation_energy": 5.73, "electron_affinity": 1.34}, "gap": 4.39}, "one-shot HSE06": {"top": {"ionisation_energy": 6.44, "electron_affinity": 0.96}, "bottom": {"ionisation_energy": 6.44, "electron_affinity": 0.96}, "gap": 5.48}}, "about_the_sites": "Coordinations are Hoppe's effective ones, with their weighted bond lengths, and charges are Bader's. A vacancy's place is the undoped film's O site that is left over when the others are paired with the doped film's anions. Those often move so that two or more sites share the vacancy, and another of them, a few Å away, could then as well have been given.", "with_the_dopants": {"in the top layer": {"search": "PET-MAD relaxed 796 starts, of which 0 left the phase, and r²SCAN+rVV10 relaxed 3. The others ended +0.26 and +0.26 eV from this one.", "r²SCAN+rVV10_change_in_the_bonds_far_from_them_A": 0.01, "that_change_in_each_layer_from_the_top_A": [0.57, 0.11, 0.03, 0.02, 0.01, 0.01], "solution_energy_eV_per_Sr": {"r²SCAN+rVV10": 0.487, "r²SCAN": 0.491, "PBEsol": 0.401, "LDA": 0.383, "one-shot HSE06": 0.468, "methods_agree_on_the_sign": "yes"}, "change_from_the_undoped_film_in_the_top's_vacuum_over_the_bottom's_eV": {"r²SCAN+rVV10": -0.24, "r²SCAN": -0.25, "PBEsol": -0.24, "LDA": -0.24}, "the_film's_own_edges_eV": {"r²SCAN+rVV10": {"top": {"ionisation_energy": 5.12, "electron_affinity": 2.12}, "bottom": {"ionisation_energy": 5.37, "electron_affinity": 2.37}, "gap": 3.0}, "one-shot HSE06": {"top": {"ionisation_energy": 5.87, "electron_affinity": 1.9}, "bottom": {"ionisation_energy": 6.12, "electron_affinity": 2.15}, "gap": 3.97}}, "r²SCAN+rVV10_sites": [{"what": "Sr", "depth_under_the_top_layer_A": 0.07, "coordination": 4.4, "bond_A": 2.489, "bader_charge_e": 1.55}, {"what": "Sr", "depth_under_the_top_layer_A": 0.07, "distances_to_those_before_A": [3.68], "coordination": 4.4, "bond_A": 2.49, "bader_charge_e": 1.55}, {"what": "O vacancy", "depth_under_the_top_layer_A": -0.66, "distances_to_those_before_A": [2.52, 2.52]}]}, "in the second layer": {"search": "PET-MAD relaxed 796 starts, of which 0 left the phase, and r²SCAN+rVV10 relaxed 3. The others ended +0.19 and +0.30 eV from this one.", "r²SCAN+rVV10_change_in_the_bonds_far_from_them_A": 0.03, "that_change_in_each_layer_from_the_top_A": [0.16, 0.45, 0.26, 0.05, 0.01, 0.01], "solution_energy_eV_per_Sr": {"r²SCAN+rVV10": 0.689, "r²SCAN": 0.634, "PBEsol": 0.604, "LDA": 0.669, "one-shot HSE06": 0.617, "methods_agree_on_the_sign": "yes"}, "change_from_the_undoped_film_in_the_top's_vacuum_over_the_bottom's_eV": {"r²SCAN+rVV10": 0.19, "r²SCAN": 0.18, "PBEsol": 0.17, "LDA": 0.17}, "the_film's_own_edges_eV": {"r²SCAN+rVV10": {"top": {"ionisation_energy": 5.65, "electron_affinity": 2.01}, "bottom": {"ionisation_energy": 5.46, "electron_affinity": 1.83}, "gap": 3.63}, "one-shot HSE06": {"top": {"ionisation_energy": 6.36, "electron_affinity": 1.56}, "bottom": {"ionisation_energy": 6.18, "electron_affinity": 1.38}, "gap": 4.8}}, "r²SCAN+rVV10_sites": [{"what": "Sr", "depth_under_the_top_layer_A": 2.89, "coordination": 5.5, "bond_A": 2.509, "bader_charge_e": 1.55}, {"what": "Sr", "depth_under_the_top_layer_A": 2.89, "distances_to_those_before_A": [3.86], "coordination": 5.5, "bond_A": 2.509, "bader_charge_e": 1.55}, {"what": "O vacancy", "depth_under_the_top_layer_A": 3.63, "distances_to_those_before_A": [2.43, 2.43]}]}, "in the middle": {"search": "PET-MAD relaxed 1029 starts, of which 219 left the phase, and r²SCAN+rVV10 relaxed 3. The others ended +0.00 and +0.00 eV from this one.", "r²SCAN+rVV10_change_in_the_bonds_far_from_them_A": 0.08, "that_change_in_each_layer_from_the_top_A": [0.04, 0.04, 0.09, 0.43, 0.29, 0.15], "solution_energy_eV_per_Sr": {"r²SCAN+rVV10": 0.697, "r²SCAN": 0.635, "PBEsol": 0.6, "LDA": 0.666, "one-shot HSE06": 0.62, "methods_agree_on_the_sign": "yes"}, "change_from_the_undoped_film_in_the_top's_vacuum_over_the_bottom's_eV": {"r²SCAN+rVV10": 0.22, "r²SCAN": 0.21, "PBEsol": 0.19, "LDA": 0.19}, "the_film's_own_edges_eV": {"r²SCAN+rVV10": {"top": {"ionisation_energy": 5.69, "electron_affinity": 2.02}, "bottom": {"ionisation_energy": 5.47, "electron_affinity": 1.8}, "gap": 3.67}, "one-shot HSE06": {"top": {"ionisation_energy": 6.4, "electron_affinity": 1.57}, "bottom": {"ionisation_energy": 6.19, "electron_affinity": 1.36}, "gap": 4.84}}, "r²SCAN+rVV10_sites": [{"what": "Sr", "depth_under_the_top_layer_A": 9.01, "coordination": 5.4, "bond_A": 2.515, "bader_charge_e": 1.55}, {"what": "Sr", "depth_under_the_top_layer_A": 9.01, "distances_to_those_before_A": [3.84], "coordination": 5.4, "bond_A": 2.516, "bader_charge_e": 1.55}, {"what": "O vacancy", "depth_under_the_top_layer_A": 9.72, "distances_to_those_before_A": [2.42, 2.42]}]}}, "r²SCAN+rVV10_structure_with_the_dopants_in_the_top_layer": {"cell_A": [[7.855, 0.0, 0.0], [3.927, 6.803, 0.0], [0.0, 0.0, 30.5]], "fractional_positions": {"O": "0.8417 0.8347 0.7703; 0.3374 0.3390 0.7702; 0.8261 0.3233 0.7627; 0.0124 0.5097 0.6994; 0.4692 0.5292 0.6983; 0.0315 0.9669 0.6982; 0.4955 0.9927 0.6978; 0.6709 0.1683 0.6295; 0.6766 0.6593 0.6284; 0.1622 0.1739 0.6284; 0.1660 0.6632 0.6249; 0.8346 0.3315 0.5701; 0.3388 0.3294 0.5688; 0.8323 0.8359 0.5688; 0.3364 0.8335 0.5687; 0.0008 0.4978 0.4991; 0.5053 0.4973 0.4988; 0.0002 0.0025 0.4988; 0.5024 0.9995 0.4978; 0.1689 0.6659 0.4288; 0.6689 0.6658 0.4280; 0.6689 0.1660 0.4280; 0.1688 0.1660 0.4280; 0.3356 0.8325 0.3700; 0.8355 0.8326 0.3699; 0.3357 0.3324 0.3699; 0.8357 0.3325 0.3692; 0.5023 0.9990 0.2999; 0.0035 0.9969 0.2995; 0.5001 0.5005 0.2995; 0.0032 0.5003 0.2995; 0.6691 0.1660 0.2306; 0.1686 0.1660 0.2306; 0.6692 0.6654 0.2305; 0.1690 0.6658 0.2297", "La": "0.6655 0.1628 0.7493; 0.1548 0.6521 0.7455; 0.3344 0.8316 0.6502; 0.8355 0.3324 0.6498; 0.3361 0.3341 0.6486; 0.8369 0.8332 0.6486; 0.6694 0.6646 0.5480; 0.1675 0.1665 0.5480; 0.1688 0.6659 0.5472; 0.6696 0.1668 0.5471; 0.3362 0.8331 0.4499; 0.8345 0.8330 0.4498; 0.3361 0.3314 0.4498; 0.8357 0.3326 0.4495; 0.1689 0.6660 0.3484; 0.6685 0.6665 0.3481; 0.1695 0.1654 0.3481; 0.6687 0.1655 0.3481; 0.8358 0.3325 0.2504; 0.3353 0.3333 0.2502; 0.8366 0.8319 0.2502; 0.3354 0.8319 0.2501", "Sr": "0.1586 0.1871 0.7428; 0.6898 0.6559 0.7428"}}, "run_times": ["a crystal's r²SCAN+rVV10 relaxation in VASP, with steps from PET-MAD, 2 runs (2 to 5 atoms): 77 to 461 s each on 8 vCPUs (AMD EPYC).", "a search of the faces with the learned potential PET-MAD, 4 runs (15 to 60 atoms): 76 to 235 s each on 16 vCPUs (AMD EPYC, Intel Xeon).", "a film's r²SCAN+rVV10 relaxation in VASP, with steps from PET-MAD (15 atoms): 491 s on 8 vCPUs (Intel Xeon).", "a film's r²SCAN+rVV10 relaxation in VASP, with steps from PET-MAD, 14 runs (59 to 60 atoms): 1,803 to 3,792 s each on 16 vCPUs (AMD EPYC, Intel Xeon).", "a search of the dopants' sites with the learned potential PET-MAD, 12 runs (59 atoms): 219 to 799 s each on 32 vCPUs (AMD EPYC, Intel Xeon).", "a film's single points in VASP, in r²SCAN+rVV10, r²SCAN, PBEsol and the LDA, with Bader's charges by critic2, 4 runs (59 to 60 atoms): 1,870 to 3,576 s each on 16 vCPUs (AMD EPYC, Intel Xeon).", "a film's one-shot HSE06 single point in VASP, after one in r²SCAN+rVV10, 4 runs (59 to 60 atoms): 1,659 to 3,185 s each on 32 vCPUs (AMD EPYC, Intel Xeon).", "a crystal's single points in VASP, in r²SCAN+rVV10, r²SCAN, PBEsol and the LDA, with Bader's charges by critic2, 3 runs (2 to 20 atoms): 99 to 705 s each on 8 vCPUs (AMD EPYC).", "a crystal's one-shot HSE06 single point in VASP, after one in r²SCAN+rVV10 (20 atoms): 252 s on 16 vCPUs (AMD EPYC).", "a crystal's one-shot HSE06 single point in VASP, after one in r²SCAN+rVV10, 2 runs (2 to 5 atoms): 41 to 155 s each on 8 vCPUs (AMD EPYC)."]}